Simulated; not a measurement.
{"property": "migration barrier, by several methods", "host": "Ga2O3", "host_structure": "β-phase", "defect": "interstitial V", "charge": 3, "unpaired_electrons": 2, "definition": "The highest point of the lowest path that was found on which the guest can travel without end in at least one direction, counted from the defect's lowest form (a form is a relaxed local minimum), at a fixed charge and spin. As for diffusion in equilibrium, the path needn't pass through that form, though a guest that starts there has to get out of it first. The guest may take a host atom's site while that atom stays beside it (within 3.3 Å for the lowest form, unless the path has a lower one, and about 4.5 Å on the way, or 0.3 Å more in the larger cell). It leaves out the energy to form the defect, and any trapping at others. That path is r²SCAN's, for travel along [0 0 1]. A rough first look in r²SCAN tried the charges +5, +4, +3 and +2. This one was taken as the lowest of those over part of the gap. It needn't be the stable one at a given Fermi level.", "in_every_method": "The structures are r²SCAN's, in fixed supercells on the host's r²SCAN lattice, and the other methods' values are at those. A method shares the doubts of those that it builds on. There is no zero-point, thermal or spin–orbit term, and the two functionals have no added dispersion term. The number of unpaired electrons is held. A charged cell has a uniform background, and no correction, which would nearly cancel in a barrier.", "check_against_measurements": "The only measured barriers of interstitials in oxides were of H, Li and He in TiO₂, SnO₂ and In₂O₃. The methods agreed far better with each other than with those. The search can miss a lower form or path, which no later method would mend, and a measured barrier can include trapping or be along a harder direction.", "methods": [{"method": "r²SCAN", "program": "dft", "how": "Plane-wave PAW DFT, on the host's r²SCAN lattice, with the supercell fixed and all atoms free. Forms were relaxed from many starts and joined by climbing-image elastic bands, in r²SCAN at 420 eV, in 90 sites with one mean-value k-point. The search then went on from its low forms and hops in 240 sites with one mean-value k-point. In all it took 172 relaxations and 132 bands in r²SCAN. r²SCAN's barrier is from single points on the deciding structures, at 520 eV with 2×2×2 k-points. Those runs were made earlier, and aren't among the times below.", "known_error": "It missed 5 measured barriers in oxides by 0.42 eV on average (at worst 1.16 too low).", "doubts": ["Some of these results are doubtful; see the notes after them."], "barrier_eV": 0.72, "notes_on_the_results": {"doubts": ["In r²SCAN a form with the displaced host atom further from the guest, or the host further rearranged, lies up to 0.2 eV below the lowest compact form. It isn't the zero here, so the barrier may be too low by that much, or the defect may break up before it travels."]}}, {"method": "HSE06", "program": "dft", "how": "r²SCAN's value, plus the change from r²SCAN to HSE06 in self-consistent single points, in 90 sites at 520 eV with one mean-value k-point.", "known_error": "It missed 5 measured barriers in oxides by 0.44 eV on average (at worst 1.17 too low).", "barrier_eV": 0.72}, {"method": "RPA+ on r²SCAN's orbitals", "program": "dft", "how": "r²SCAN's value, plus the change from r²SCAN to exact exchange with random-phase correlation and a local short-range correction, evaluated once on r²SCAN's orbitals. That is for the whole cell of 90 sites at 500 eV, without the cores' correlation, at the one k-point (½, ½, 0).", "known_error": "It missed 5 measured barriers in oxides by 0.47 eV on average (at worst 1.16 too low). Another k-point moved its change by up to 0.24 eV in a test with a small gap, and by 0.03 or less in four others.", "barrier_eV": 0.74, "each_run_with_its_scf": ["30.3 minutes on 32 vCPUs, with 29 GiB", "32.3 minutes on 32 vCPUs, with 29 GiB"]}, {"method": "RPA+ on HSE06's orbitals", "program": "dft", "how": "HSE06's value, plus the change from HSE06 to exact exchange with random-phase correlation and a local short-range correction, evaluated once on HSE06's orbitals. That is for the whole cell of 90 sites at 500 eV, without the cores' correlation, at the one k-point (½, ½, 0).", "known_error": "It missed 5 measured barriers in oxides by 0.47 eV on average (at worst 1.16 too low). Other k-points moved its change by up to 0.05 eV in five hops in Si and Ge.", "barrier_eV": 0.73, "each_run_with_its_scf": ["55.9 minutes on 60 vCPUs, with 42 GiB", "56.2 minutes on 60 vCPUs, with 42 GiB"]}, {"method": "CCSD(T) embedded in RPA+", "program": "dft", "how": "The value in RPA+ on HSE06's orbitals, plus the change when coupled cluster with singles, doubles and perturbative triples replaces it for a region around the defect, in the same cell and at the same k-point. It keeps about 8 to 11 virtual natural orbitals for each occupied one, with an MP2 correction for more. The rest of the crystal stays in RPA+.", "known_error": "It missed 5 measured barriers in oxides by 0.46 eV on average (at worst 1.13 too low). A larger region or more virtual orbitals moved it by up to 0.03 eV in five simple closed-shell hops.", "why_null": "It wasn't run, since a region of whole shells, with all the nearest neighbours of the atoms that change, would have over about 33 occupied orbitals, the limit that was set for these machines' memory.", "barrier_eV": null}], "structures": {"about": "r²SCAN's places in the smaller cell, in Å, of the atoms near the change, at the minimum and then at the saddle, where like atoms are paired by nearness. The saddle needn't lie beside the minimum, so the arrows needn't show a single hop, and an atom's periodic image may be nearer to the guest than the place that is shown.", "unit_cell_ang": [[12.255, 0.0, 0.0], [0.0, 3.039, 0.0], [-1.386, 0.0, 5.64]], "supercell_ang": [[0.0, -9.117, 0.0], [7.513, -4.558, -5.64], [10.869, 0.0, 5.64]], "atoms": ["V 0.00 0.00 0.00 → -0.01 0.00 -0.60", "Ga -4.36 0.00 -0.43 → -4.82 0.00 0.08", "O -6.03 0.00 -1.10 → -6.03 0.00 -1.22", "O 0.37 1.52 -1.01 → 0.46 1.69 -1.12", "O 0.37 -1.52 -1.01 → 0.46 -1.69 -1.12", "O -4.14 -1.51 0.72 → -4.14 -1.56 0.78", "O -4.14 1.50 0.72 → -4.14 1.56 0.78", "O -2.00 0.00 0.01 → -1.86 0.00 0.00", "O -6.44 0.00 1.68 → -6.23 0.00 1.57", "O 1.98 0.00 0.70 → 1.82 0.00 0.62", "O -3.54 -1.37 -1.86 → -3.56 -1.52 -1.92", "O -3.54 1.37 -1.86 → -3.56 1.52 -1.92", "O -0.21 1.37 1.66 → -0.26 1.50 1.67", "O -0.21 -1.37 1.66 → -0.26 -1.50 1.67", "Ga 0.97 0.00 2.30 → 0.72 0.00 2.16", "O -1.09 0.00 -3.17 → -1.12 0.00 -2.89", "Ga -2.20 0.00 -1.83 → -2.53 0.00 -1.74", "Ga -5.49 -1.53 2.06 → -5.47 -1.61 2.20", "Ga -5.49 1.52 2.06 → -5.47 1.61 2.19", "O 2.63 0.00 -1.84 → 2.52 0.00 -1.82", "Ga 2.30 -1.58 -0.76 → 2.32 -1.59 -0.68", "Ga 2.30 1.58 -0.76 → 2.32 1.59 -0.68", "Ga -6.97 -1.57 -1.34 → -7.00 -1.58 -1.38", "Ga -6.97 1.57 -1.34 → -7.00 1.58 -1.38", "Ga -2.23 1.53 1.46 → -2.18 1.54 1.45", "Ga -2.23 -1.53 1.46 → -2.18 -1.54 1.45", "Ga -3.93 -3.06 -0.64 → -3.94 -3.05 -0.69", "Ga -3.93 3.06 -0.64 → -3.94 3.05 -0.69", "Ga -0.68 3.01 -1.29 → -0.72 3.07 -1.31", "Ga -0.68 -3.02 -1.29 → -0.72 -3.07 -1.31"]}, "run_times": ["r²SCAN single point, in the DFT code, 2 runs (91 atoms): 20 to 26 s each on 16 vCPUs (AMD EPYC).", "HSE06 single point, in the DFT code, 2 runs (91 atoms): 148 to 181 s each on 16 vCPUs (AMD EPYC).", "RPA+ single point on r²SCAN's orbitals, in the DFT code, 2 runs (91 atoms): 1,820 to 1,938 s each on 32 vCPUs (AMD EPYC).", "RPA+ single point on HSE06's orbitals, in the DFT code, 2 runs (91 atoms): 3,357 to 3,375 s each on 60 vCPUs (Intel Xeon)."]}